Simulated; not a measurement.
{"formula": "LiMn(HPO4)2", "space_group": "P2_12_12", "property": "electric field gradients and quadrupole couplings", "method": {"name": "r²SCAN+U (U = 1.7 eV on Mn)", "program": "dft", "known_error": "In our tests on 74 crystals, none a known magnet or with a U, 83 quadrupole couplings lay typically 10% from the measured ones, but small ones can be far off, and in four salts with nearly degenerate d orbitals Fe's Mössbauer splittings were mostly 1.6 to 3 times too large."}, "notes": ["The gradients are for atoms at rest. Vzz is the tensor's principal value of largest size. A coupling is the size of eQVzz/h, for the isotope's tabulated quadrupole moment Q (Stone, IAEA, INDC(NDS)-0833, 2021). A site's number counts its element's sites in the structure's order.", "The gradients are those of the magnetic state, whose order, uneven filling of the orbitals or slight distortion can give a site a gradient or an asymmetry that the structure's symmetry forbids. Where it makes a site's atoms differ, the largest is given. An NQR line leaves out the hyperfine field of that order, which would split it.", "Our tests had no ²H. Where water or a CH₃, NH₃ or NH₄ group turns, a measured coupling is an average, and can be far smaller.", "The remaining notes are on the crystal's structure and ground state.", "In our tests on oxides, the gap in r²SCAN with a U missed measured ones by 0.5 eV on average, and was about as often too wide as too narrow.", "r²SCAN+U can choose the wrong magnetic order, or give one to a crystal that really has none."], "caution": "Some of these results are doubtful; see the notes after them.", "values": {"sites": {"Li": {"Vzz_1e21_V_per_m2": 0.143, "asymmetry": 0.51, "isotope": "7Li", "quadrupole_coupling_size_MHz": 0.139, "highest_NQR_line_MHz": 0.072}, "Mn": {"Vzz_1e21_V_per_m2": -3.03, "asymmetry": 0.43, "Vzz_axis": "at 87° to its shortest bond (to O)", "isotope": "55Mn", "quadrupole_coupling_size_MHz": 24.2, "highest_NQR_line_MHz": 7.02}, "H": {"Vzz_1e21_V_per_m2": 2.39, "asymmetry": 0.18, "isotope": "2H", "quadrupole_coupling_size_MHz": 0.165, "highest_NQR_line_MHz": 0.131}, "P": {"Vzz_1e21_V_per_m2": 2.75, "asymmetry": 0.43}, "O1": {"Vzz_1e21_V_per_m2": 11.3, "asymmetry": 0.96, "isotope": "17O", "quadrupole_coupling_size_MHz": 6.97, "highest_NQR_line_MHz": 1.86}, "O2": {"Vzz_1e21_V_per_m2": 8.2, "asymmetry": 0.29, "isotope": "17O", "quadrupole_coupling_size_MHz": 5.08, "highest_NQR_line_MHz": 1.5}, "O3": {"Vzz_1e21_V_per_m2": 10.4, "asymmetry": 0.35, "isotope": "17O", "quadrupole_coupling_size_MHz": 6.43, "highest_NQR_line_MHz": 1.88}, "O4": {"Vzz_1e21_V_per_m2": 9.92, "asymmetry": 0.49, "isotope": "17O", "quadrupole_coupling_size_MHz": 6.14, "highest_NQR_line_MHz": 1.77}}}, "structure": {"cell": {"a": 6.891, "b": 7.784, "c": 5.245}, "sites": [["Li", "2a", 0, 0, 0.0654], ["Mn", "2b", 0, 0.5, 0.7651], ["H", "4c", 0.0005, 0.2028, 0.4474], ["P", "4c", 0.2175, 0.6444, 0.2674], ["O", "4c", 0.0544, 0.7867, 0.2691], ["O", "4c", 0.0784, 0.2202, 0.7307], ["O", "4c", 0.1921, 0.5359, 0.5073], ["O", "4c", 0.1986, 0.5404, 0.0198]], "relaxed_in": "r²SCAN+U (U = 1.7 eV on Mn)", "starting_structure": "a calculated one from the Materials Project"}, "ground_state": {"method": "r²SCAN+U", "program": "dft", "energy_above_hull_meV_per_atom": 9, "magnetic_order": "ferromagnetic"}, "notes_on_the_results": {"notes": ["By Löwdin's projections, Mn's d orbitals hold 4.93 electrons, and dxy + dx²−y² − (dxz + dyz)/2 − dz² is −0.43, with z along the axis of Vzz. These counts move charge from anions to cations, so they compare only between sites with like neighbours, and to about 0.03 electron. A positive imbalance makes Vzz more positive, but uneven p orbitals, which aren't counted, often outweigh it.", "Where the asymmetry is near 1, Vzz's sign and axis say little.", "The remaining notes are on the crystal's structure and ground state.", "The gap depends on the magnetic order: on the k-points of the final runs in r²SCAN+U, an order with opposed spins at +6.9 meV per Mn has a gap about 0.5 eV wider than the given order's.", "The electrons with a U may settle in several states, and this is the lowest that a search found in this cell."]}, "run_times": {"this_property": ["r²SCAN+U single point with electric field gradients (28 atoms, 192 k-points, spin-polarised): 97 s on 16 vCPUs (Intel Xeon).", "r²SCAN+U single point (28 atoms, 192 k-points, spin-polarised): 90 s on 16 vCPUs (Intel Xeon).", "Together these used 50 vCPU-minutes."]}}